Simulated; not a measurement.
{"material": "In₀.₃₁₂₅Al₀.₆₈₇₅N/In₀.₁₂₅Ga₀.₈₇₅N on GaN(0001)", "family": "junctions of wurtzite nitrides and oxides", "design": {"substrate": "GaN", "face": "0001", "first": "In0.3125Al0.6875N", "second": "In0.125Ga0.875N"}, "junction": "In₀.₃₁₂₅Al₀.₆₈₇₅N/In₀.₁₂₅Ga₀.₈₇₅N on GaN(0001)", "substrate": "GaN", "face": "0001", "method": "VASP 6.6.1, with our DFT code for larger cells. Each layer is strained to the substrate's lattice and relaxed in r²SCAN+rVV10. Its band edges are HSE06's, plus the shift that spin–orbit coupling gives the valence edge in r²SCAN. In the second layer, the runs without and with the coupling were repeated with a tighter solver, and the shift is from those. A superlattice of the two, relaxed in r²SCAN, lines them up. An alloy's conduction edge is the centre of its lowest unfolded valley. For the first layer, our DFT code then relaxed the small cell and several random ones of 256 atoms in r²SCAN+rVV10, under the same strain, and calculated their levels in HSE06. The random cells' mean edges take the place of the small cell's. They are lined up with that cell by the mean potential at their atoms. The two programs' energies are matched at the small cell's highest filled and lowest empty levels, and our DFT code's unfolded weights are scaled to match VASP's in the small cell. The superlattice, the spin–orbit shift and the structures that are shown are the small cell's.", "check_against_measurements": {"summary": "Against ten measured wurtzite junctions, all with GaN or ZnO as one side, changes in the barrier for holes were worse than predicting none. That comes from ScAlN on GaN, which missed a second-hand value (Jin et al., 2020, as quoted by Lonergan et al., 2026) by 0.79 eV. Our DFT code gives the same barrier within 0.01, and the cause is unchecked. Scandium was left out of these rules after that was seen. The other nine missed by 0.07 on average, where their measured barriers average only 0.11 and none is over 0.25, so they miss the bar too. Of four barriers for electrons, two came out at about half the measured value, and one at over twice it. Larger barriers are unchecked, and the gaps weren't scored.", "properties": {"barrier for electrons": {"bar": "missed, with only four measured junctions against the six needed, which were 0.18 eV off on barriers that average 0.33", "least_change_taken_as_resolved": "0.35 eV"}, "barrier for holes": {"bar": "missed, with an error in a change of 0.25 eV, or 0.09 without one junction with scandium, where predicting no change has 0.17 and the bar is half of that", "least_change_taken_as_resolved": "0.35 eV"}}, "failed": {"barrier for holes, counting one junction with scandium, which was then left out of the family": "an error in a change of 0.25 eV, against a bar of 0.09 and 0.17 for predicting no change"}}, "limits": "The atoms are at rest and the interfaces abrupt. Each layer is taken as coherent and uniform, whether or not it could be grown so. This method's gaps are mostly too small, by up to about 0.3 eV in cubic III–V compounds, 0.5 in cubic II–VI ones and 0.9 in ZnO, so it can close a narrow gap that is really open. On this polar face the layers' polarisation gives them fields. The barriers are the steps at the interfaces, without those. In the first layer, the small cell lines indium up in a chain, which tends to lift and split its top valence levels. That is why the edges are from larger cells. The splitting and the structures that are shown, the superlattice's too, have the chain, and aren't the random alloy's. The random cells' standard errors are only from the scatter between them, and their edges aren't known to have converged with their size. In the first layer, the highest level of some random cells is a tail state with little of Γ's weight, and their band itself lies lower. The alloy of the second layer has only its small cell. An alloy's small cell can split its top valence bands without any strain, which lifts its valence edge. The small cell also mixes the valleys, so the conduction edge can lie 0.3 eV or more above the cell's lowest level, and is then uncertain by about 0.1. The line-up is the mean over two cuts of the alloy's cell, of which the first is shown. The check against measurements was made without the larger cells or the tighter solver, so it doesn't test those steps.", "definition": "A barrier is the step in energy that a carrier meets in passing from the first layer into the second, as the mean of the superlattice's two interfaces. For electrons it is the second layer's conduction edge less the first's, and for holes the first layer's valence edge less the second's.", "barriers_eV": {"HSE06": {"electrons": -0.156, "holes": -0.317}, "HSE06 with spin–orbit coupling": {"electrons": -0.156, "holes": -0.319}}, "alignment_as_calculated": "of type I, with both carriers in the second layer, though its smaller barrier is near enough to zero for the method's error to change the type", "fields_along_0001_in_the_superlattices_layers_MV_per_cm": [1.1, -0.1], "first_layer": {"material": "In0.3125Al0.6875N", "cell": "one special quasirandom structure of 32 atoms, and 12 random cells of 256 for its edges", "unstrained_a_by_Vegards_law_A": 3.24, "mean_strain_in_plane_percent": -1.79, "strain_along_growth_axis_percent": 1.56, "mean_tensile_stress_in_plane_GPa": -6.6, "mean_bond_lengths_A": {"Al–N": 1.904, "In–N": 2.098}, "band_gap_eV": {"HSE06": 3.202, "HSE06 with spin–orbit coupling": 3.204}, "standard_errors_of_the_random_cells_mean_eV": {"valence_edge": 0.03, "conduction_edge": 0.014, "gap": 0.041}, "small_cells_HSE06_valleys_above_its_own_conduction_edge_eV": {"Γ": [0.0], "U": [1.99, 1.97, 1.98], "K": [2.48], "M": [2.93, 2.83, 2.87]}, "small_cells_r2SCAN_splitting_of_top_two_valence_bands_by_strain_and_its_low_symmetry_eV": 0.048, "small_cells_own_highest_level_above_the_valence_edge_eV": 0.285, "structure_before_relaxing": {"cell_A": [[6.364, 0.0, 0.0], [-3.182, 5.511, 0.0], [0.0, 0.0, 10.517]], "symbols": ["In", "N", "Al", "N", "In", "N", "Al", "N", "In", "N", "Al", "N", "Al", "N", "Al", "N", "Al", "N", "In", "N", "Al", "N", "Al", "N", "In", "N", "Al", "N", "Al", "N", "Al", "N"], "positions_A": [[0.0, 1.837, 1.315], [0.0, 1.837, 3.287], [1.591, 0.919, 3.944], [1.591, 0.919, 0.657], [0.0, 1.837, 6.573], [0.0, 1.837, 8.545], [1.591, 0.919, 9.203], [1.591, 0.919, 5.916], [-1.591, 4.593, 1.315], [-1.591, 4.593, 3.287], [0.0, 3.674, 3.944], [0.0, 3.674, 0.657], [-1.591, 4.593, 6.573], [-1.591, 4.593, 8.545], [0.0, 3.674, 9.203], [0.0, 3.674, 5.916], [3.182, 1.837, 1.315], [3.182, 1.837, 3.287], [4.773, 0.919, 3.944], [4.773, 0.919, 0.657], [3.182, 1.837, 6.573], [3.182, 1.837, 8.545], [4.773, 0.919, 9.203], [4.773, 0.919, 5.916], [1.591, 4.593, 1.315], [1.591, 4.593, 3.287], [3.182, 3.674, 3.944], [3.182, 3.674, 0.657], [1.591, 4.593, 6.573], [1.591, 4.593, 8.545], [3.182, 3.674, 9.203], [3.182, 3.674, 5.916]]}, "structure_after_relaxing": {"cell_A": [[6.364, 0.0, 0.0], [-3.182, 5.511, 0.0], [0.0, 0.0, 10.566]], "symbols": ["In", "N", "Al", "N", "In", "N", "Al", "N", "In", "N", "Al", "N", "Al", "N", "Al", "N", "Al", "N", "In", "N", "Al", "N", "Al", "N", "In", "N", "Al", "N", "Al", "N", "Al", "N"], "positions_A": [[0.009, 1.85, 1.301], [0.125, 1.922, 3.47], [1.629, 0.939, 4.003], [1.72, 0.966, 0.509], [0.05, 1.833, 6.659], [-0.001, 1.821, 8.774], [1.614, 0.907, 9.206], [1.754, 0.856, 5.891], [-1.614, 4.586, 1.371], [-1.599, 4.587, 3.526], [0.012, 3.693, 4.078], [-0.025, 3.708, 0.419], [-1.575, 4.604, 6.581], [-1.602, 4.602, 8.51], [-0.013, 3.692, 9.158], [0.016, 3.816, 5.956], [3.161, 1.853, 1.224], [3.048, 1.931, 3.179], [4.719, 0.939, 4.03], [4.633, 0.986, 0.528], [3.177, 1.831, 6.654], [3.162, 1.834, 8.541], [4.733, 0.914, 9.197], [4.655, 0.846, 6.135], [1.605, 4.571, 1.31], [1.595, 4.445, 3.44], [3.168, 3.646, 4.045], [3.195, 3.531, 0.451], [1.594, 4.579, 6.652], [1.594, 4.582, 8.562], [3.185, 3.658, 9.139], [3.186, 3.655, 5.988]]}}, "second_layer": {"material": "In0.125Ga0.875N", "cell": "one special quasirandom structure of 32 atoms", "unstrained_a_by_Vegards_law_A": 3.227, "mean_strain_in_plane_percent": -1.39, "strain_along_growth_axis_percent": 0.8, "mean_tensile_stress_in_plane_GPa": -6.1, "mean_bond_lengths_A": {"Ga–N": 1.944, "In–N": 2.089}, "band_gap_eV": {"HSE06": 2.729, "HSE06 with spin–orbit coupling": 2.73}, "HSE06_valleys_above_conduction_edge_eV": {"Γ": [0.0], "U": [2.35, 2.32, 2.35], "K": [3.23], "M": [3.54, 3.53, 3.54]}, "r2SCAN_splitting_of_top_two_valence_bands_by_strain_and_the_cells_low_symmetry_eV": 0.017, "structure_before_relaxing": {"cell_A": [[6.364, 0.0, 0.0], [-3.182, 5.511, 0.0], [0.0, 0.0, 10.585]], "symbols": ["In", "N", "Ga", "N", "Ga", "N", "Ga", "N", "Ga", "N", "In", "N", "Ga", "N", "Ga", "N", "Ga", "N", "Ga", "N", "Ga", "N", "Ga", "N", "Ga", "N", "Ga", "N", "Ga", "N", "Ga", "N"], "positions_A": [[0.0, 1.837, 1.323], [0.0, 1.837, 3.308], [1.591, 0.919, 3.969], [1.591, 0.919, 0.662], [0.0, 1.837, 6.616], [0.0, 1.837, 8.6], [1.591, 0.919, 9.262], [1.591, 0.919, 5.954], [-1.591, 4.593, 1.323], [-1.591, 4.593, 3.308], [0.0, 3.674, 3.969], [0.0, 3.674, 0.662], [-1.591, 4.593, 6.616], [-1.591, 4.593, 8.6], [0.0, 3.674, 9.262], [0.0, 3.674, 5.954], [3.182, 1.837, 1.323], [3.182, 1.837, 3.308], [4.773, 0.919, 3.969], [4.773, 0.919, 0.662], [3.182, 1.837, 6.616], [3.182, 1.837, 8.6], [4.773, 0.919, 9.262], [4.773, 0.919, 5.954], [1.591, 4.593, 1.323], [1.591, 4.593, 3.308], [3.182, 3.674, 3.969], [3.182, 3.674, 0.662], [1.591, 4.593, 6.616], [1.591, 4.593, 8.6], [3.182, 3.674, 9.262], [3.182, 3.674, 5.954]]}, "structure_after_relaxing": {"cell_A": [[6.364, 0.0, 0.0], [-3.182, 5.511, 0.0], [0.0, 0.0, 10.58]], "symbols": ["In", "N", "Ga", "N", "Ga", "N", "Ga", "N", "Ga", "N", "In", "N", "Ga", "N", "Ga", "N", "Ga", "N", "Ga", "N", "Ga", "N", "Ga", "N", "Ga", "N", "Ga", "N", "Ga", "N", "Ga", "N"], "positions_A": [[-0.0, 1.828, 1.326], [-0.0, 1.738, 3.425], [1.599, 0.904, 4.005], [1.693, 0.876, 0.579], [0.0, 1.809, 6.657], [0.0, 1.827, 8.619], [1.611, 0.916, 9.232], [1.597, 0.903, 5.971], [-1.595, 4.608, 1.275], [-1.681, 4.654, 3.225], [0.0, 3.714, 4.041], [0.0, 3.783, 0.592], [-1.615, 4.591, 6.662], [-1.61, 4.591, 8.602], [-0.0, 3.689, 9.224], [-0.0, 3.672, 6.148], [3.182, 1.829, 1.317], [3.182, 1.833, 3.306], [4.765, 0.904, 4.005], [4.671, 0.876, 0.579], [3.182, 1.84, 6.606], [3.182, 1.848, 8.557], [4.753, 0.916, 9.232], [4.767, 0.903, 5.971], [1.595, 4.608, 1.275], [1.681, 4.654, 3.225], [3.182, 3.686, 3.942], [3.182, 3.664, 0.644], [1.615, 4.591, 6.662], [1.61, 4.591, 8.602], [3.182, 3.664, 9.265], [3.182, 3.675, 5.924]]}}, "superlattice_before_relaxing": {"cell_A": [[6.364, 0.0, 0.0], [-3.182, 5.511, 0.0], [0.0, 0.0, 31.718]], "symbols": ["In", "N", "Al", "N", "In", "N", "Al", "N", "In", "N", "Al", "N", "Al", "N", "Al", "N", "Al", "N", "In", "N", "Al", "N", "Al", "N", "In", "N", "Al", "N", "Al", "N", "Al", "N", "In", "N", "Al", "N", "In", "N", "Al", "N", "Al", "N", "In", "N", "In", "N", "Al", "N", "In", "N", "Ga", "N", "Ga", "N", "Ga", "N", "Ga", "N", "In", "N", "Ga", "N", "Ga", "N", "Ga", "N", "Ga", "N", "Ga", "N", "Ga", "N", "Ga", "N", "Ga", "N", "Ga", "N", "Ga", "N", "In", "N", "Ga", "N", "Ga", "N", "In", "N", "Ga", "N", "Ga", "N", "Ga", "N", "Ga", "N"], "positions_A": [[0.009, 1.85, 1.301], [0.125, 1.922, 3.47], [1.629, 0.939, 4.003], [1.72, 0.966, 0.509], [0.05, 1.833, 6.659], [-0.001, 1.821, 8.774], [1.614, 0.907, 9.206], [1.754, 0.856, 5.891], [-1.614, 4.586, 1.371], [-1.599, 4.587, 3.526], [0.012, 3.693, 4.078], [-0.025, 3.708, 0.419], [-1.575, 4.604, 6.581], [-1.602, 4.602, 8.51], [-0.013, 3.692, 9.158], [0.016, 3.816, 5.956], [3.161, 1.853, 1.224], [3.048, 1.931, 3.179], [4.719, 0.939, 4.03], [4.633, 0.986, 0.528], [3.177, 1.831, 6.654], [3.162, 1.834, 8.541], [4.733, 0.914, 9.197], [4.655, 0.846, 6.135], [1.605, 4.571, 1.31], [1.595, 4.445, 3.44], [3.168, 3.646, 4.045], [3.195, 3.531, 0.451], [1.594, 4.579, 6.652], [1.594, 4.582, 8.562], [3.185, 3.658, 9.139], [3.186, 3.655, 5.988], [0.009, 1.85, 11.867], [0.125, 1.922, 14.036], [1.629, 0.939, 14.569], [1.72, 0.966, 11.075], [-1.614, 4.586, 11.937], [-1.599, 4.587, 14.092], [0.012, 3.693, 14.644], [-0.025, 3.708, 10.985], [3.161, 1.853, 11.79], [3.048, 1.931, 13.745], [4.719, 0.939, 14.596], [4.633, 0.986, 11.094], [1.605, 4.571, 11.876], [1.595, 4.445, 14.006], [3.168, 3.646, 14.611], [3.195, 3.531, 11.017], [0.0, 1.828, 17.175], [0.0, 1.738, 19.273], [1.599, 0.904, 19.854], [1.693, 0.876, 16.428], [0.0, 1.809, 22.506], [0.0, 1.827, 24.468], [1.611, 0.916, 25.08], [1.597, 0.903, 21.819], [-1.595, 4.608, 17.124], [-1.681, 4.654, 19.074], [0.0, 3.714, 19.89], [0.0, 3.783, 16.441], [-1.615, 4.591, 22.511], [-1.61, 4.591, 24.451], [-0.0, 3.689, 25.073], [0.0, 3.672, 21.997], [3.182, 1.829, 17.166], [3.182, 1.833, 19.154], [4.765, 0.904, 19.854], [4.671, 0.876, 16.428], [3.182, 1.84, 22.455], [3.182, 1.848, 24.406], [4.753, 0.916, 25.08], [4.767, 0.903, 21.819], [1.595, 4.608, 17.124], [1.681, 4.654, 19.074], [3.182, 3.686, 19.791], [3.182, 3.664, 16.493], [1.615, 4.591, 22.511], [1.61, 4.591, 24.451], [3.182, 3.664, 25.113], [3.182, 3.675, 21.772], [0.0, 1.828, 27.754], [0.0, 1.738, 29.853], [1.599, 0.904, 30.433], [1.693, 0.876, 27.007], [-1.595, 4.608, 27.704], [-1.681, 4.654, 29.654], [0.0, 3.714, 30.47], [0.0, 3.783, 27.02], [3.182, 1.829, 27.746], [3.182, 1.833, 29.734], [4.765, 0.904, 30.433], [4.671, 0.876, 27.007], [1.595, 4.608, 27.704], [1.681, 4.654, 29.654], [3.182, 3.686, 30.37], [3.182, 3.664, 27.072]]}, "superlattice_after_relaxing": {"cell_A": [[6.364, 0.0, 0.0], [-3.182, 5.511, 0.0], [0.0, 0.0, 31.718]], "symbols": ["In", "N", "Al", "N", "In", "N", "Al", "N", "In", "N", "Al", "N", "Al", "N", "Al", "N", "Al", "N", "In", "N", "Al", "N", "Al", "N", "In", "N", "Al", "N", "Al", "N", "Al", "N", "In", "N", "Al", "N", "In", "N", "Al", "N", "Al", "N", "In", "N", "In", "N", "Al", "N", "In", "N", "Ga", "N", "Ga", "N", "Ga", "N", "Ga", "N", "In", "N", "Ga", "N", "Ga", "N", "Ga", "N", "Ga", "N", "Ga", "N", "Ga", "N", "Ga", "N", "Ga", "N", "Ga", "N", "Ga", "N", "In", "N", "Ga", "N", "Ga", "N", "In", "N", "Ga", "N", "Ga", "N", "Ga", "N", "Ga", "N"], "positions_A": [[0.016, 1.8, 1.405], [0.124, 1.911, 3.554], [1.63, 0.935, 4.063], [1.722, 0.957, 0.555], [0.055, 1.835, 6.679], [-0.001, 1.825, 8.783], [1.616, 0.912, 9.21], [1.763, 0.857, 5.935], [-1.646, 4.591, 1.451], [-1.606, 4.587, 3.594], [0.01, 3.692, 4.125], [-0.02, 3.681, 0.663], [-1.571, 4.605, 6.611], [-1.602, 4.607, 8.523], [-0.012, 3.697, 9.158], [0.017, 3.819, 5.993], [3.158, 1.846, 1.27], [3.04, 1.933, 3.221], [4.705, 0.942, 4.085], [4.635, 0.976, 0.599], [3.181, 1.834, 6.689], [3.162, 1.84, 8.559], [4.733, 0.918, 9.2], [4.657, 0.848, 6.177], [1.634, 4.573, 1.406], [1.602, 4.446, 3.52], [3.168, 3.644, 4.107], [3.189, 3.521, 0.495], [1.596, 4.58, 6.679], [1.596, 4.586, 8.575], [3.186, 3.663, 9.145], [3.19, 3.652, 6.029], [0.008, 1.857, 11.836], [0.121, 1.936, 13.987], [1.625, 0.959, 14.516], [1.722, 0.974, 11.064], [-1.613, 4.596, 11.916], [-1.6, 4.603, 14.056], [0.009, 3.702, 14.596], [-0.025, 3.718, 10.974], [3.161, 1.862, 11.77], [3.046, 1.944, 13.704], [4.716, 0.959, 14.552], [4.631, 0.993, 11.082], [1.604, 4.58, 11.856], [1.592, 4.462, 13.975], [3.167, 3.656, 14.551], [3.195, 3.54, 11.01], [0.056, 1.844, 17.214], [0.006, 1.743, 19.301], [1.595, 0.902, 19.875], [1.728, 0.897, 16.39], [-0.003, 1.806, 22.487], [-0.002, 1.822, 24.438], [1.608, 0.91, 25.036], [1.597, 0.896, 21.824], [-1.593, 4.622, 17.11], [-1.691, 4.663, 19.063], [-0.016, 3.721, 19.891], [0.013, 3.793, 16.464], [-1.612, 4.585, 22.505], [-1.61, 4.583, 24.431], [0.0, 3.681, 25.042], [-0.001, 3.668, 21.989], [3.173, 1.852, 17.235], [3.169, 1.841, 19.197], [4.766, 0.902, 19.846], [4.683, 0.889, 16.639], [3.185, 1.835, 22.439], [3.181, 1.842, 24.377], [4.752, 0.908, 25.036], [4.768, 0.898, 21.806], [1.613, 4.59, 17.177], [1.685, 4.637, 19.111], [3.188, 3.69, 19.815], [3.188, 3.656, 16.463], [1.614, 4.587, 22.491], [1.607, 4.584, 24.421], [3.179, 3.657, 25.072], [3.188, 3.672, 21.777], [-0.006, 1.811, 27.694], [-0.01, 1.715, 29.79], [1.61, 0.904, 30.339], [1.687, 0.868, 26.95], [-1.604, 4.602, 27.636], [-1.702, 4.656, 29.57], [-0.013, 3.709, 30.328], [-0.002, 3.773, 26.983], [3.178, 1.82, 27.667], [3.177, 1.825, 29.626], [4.739, 0.911, 30.363], [4.667, 0.865, 26.95], [1.596, 4.604, 27.648], [1.685, 4.66, 29.59], [3.179, 3.664, 30.271], [3.175, 3.657, 27.017]]}, "run_times": ["r²SCAN+rVV10 relaxation of the 32-atom cell in our DFT code (32 atoms): 37 s on 16 vCPUs (Intel Xeon).", "HSE06 levels of the 32-atom cell in our DFT code (32 atoms): 17 s on 16 vCPUs (AMD EPYC).", "r²SCAN+rVV10 relaxation of a random cell of 256 atoms in our DFT code, 12 runs (256 atoms): 102 to 631 s each on 32 vCPUs (AMD EPYC, Intel Xeon).", "HSE06 levels of a random cell of 256 atoms in our DFT code, 6 runs (256 atoms): 110 to 306 s each on 32 vCPUs (AMD EPYC, Intel Xeon).", "HSE06 levels of a random cell of 256 atoms in our DFT code, 6 runs (256 atoms): 15 to 17 s each on one H100."]}